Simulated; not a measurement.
{"formula": "Zr3Pd12Al", "space_group": "P4/mmm", "property": "optical response and colour of a metal", "method": {"name": "r²SCAN", "program": "dft", "known_error": "In our tests on 21 metals, its reflectance near 633 nm missed the measured one by 4 percentage points in the median, but by 19 to 28 in copper, TiN and AuAl₂, and in an earlier test by 38 in VN."}, "notes": ["The spectrum is that of independent particles, without local fields or spin–orbit coupling. The free electrons' damping isn't calculated, but taken as 0.1 eV. The transitions between bands are smeared by 0.1 eV, and their lifetimes, which would smooth peaks and dips, are left out.", "A reflectance is a flat surface's at normal incidence, and the colour is that of its mirror reflection in daylight. They and ε are means over polarisations. The film is free-standing and has that mean ε, and the sunlight is AM1.5G. The sphere is far smaller than the wavelength, and a value for a range is a mean over photon energy.", "The lowest plasmon is taken as the first energy at which ε₁ rises through zero with an ε₂ under 2, or under 5 if that zero is sharp. The strongest peak of energy loss can lie far higher. Over 8 eV ε₁ often grazes zero, so the plasmon can be many eV wide, and another zero could have counted. Its energy hasn't been tested against measurement."], "values": {"unscreened_plasma_energy_of_free_electrons_eV": 2.53, "least_unscreened_plasma_energy_over_polarisations_eV": 1.74, "polarisation_of_plasmon_and_onset": "across c", "lowest_plasmon_eV": 9.36, "interband_onset_eV": null, "reflectance_percent": {"450 nm": 65, "550 nm": 64, "633 nm": 61, "650 nm": 60}, "permittivity_at_633_nm": {"ε1": 22, "ε2": 43}, "interband_ε2": {"0.5 eV": 17, "0.75 eV": 18, "1 eV": 14, "1.25 eV": 20, "1.5 eV": 29, "2 eV": 45, "3 eV": 17, "5 eV": 8.2}, "colour_CIELAB": {"L*": 84, "a*": -1, "b*": -1, "C*": 1}, "sunlight_absorbed_by_an_opaque_piece_percent": 43, "daylight_through_a_10_nm_film_percent": 9, "width_of_hyperbolic_range_eV": 0.0, "absorption_of_a_small_sphere_in_water_um2_per_um3": {"400 to 700 nm": 8.8, "700 to 1350 nm": 2.0}, "mean_interband_ε2_from_800_to_2500_nm": 19}, "structure": {"cell": {"a": 3.978, "c": 15.786}, "sites": [["Zr", "1a", 0, 0, 0], ["Zr", "2g", 0, 0, 0.2576], ["Pd", "1c", 0.5, 0.5, 0], ["Pd", "1d", 0.5, 0.5, 0.5], ["Pd", "2h", 0.5, 0.5, 0.2529], ["Pd", "4i", 0, 0.5, 0.1264], ["Pd", "4i", 0, 0.5, 0.3802], ["Al", "1b", 0, 0, 0.5]], "relaxed_in": "r²SCAN", "starting_structure": "a calculated one from the Alexandria database"}, "ground_state": {"method": "r²SCAN", "program": "dft", "energy_above_hull_meV_per_atom": 0, "magnetic_order": "none"}, "notes_on_the_results": {"notes": ["The free electrons' plasma energy is 2.53 eV (2.8 across c and 1.7 along c). The plasmon is given for light polarised across c, where the crystal conducts best. That polarisation's ε₁ first rises through zero at 0.52 eV, but with an ε₂ of 14 that is too damped to count as a plasmon. The lowest zero that is sharp, or has little loss, is the plasmon at 9.36 eV.", "Up to 8 eV, the mean ε₂ of the transitions between bands has a local peak of 45 at 2.1 eV. For light polarised across c, the ε₂ of the transitions between bands is already over 1 at 0.3 eV, the lowest energy that is looked at, so no onset is given. A clear window, in which it stays under 1 just above the plasmon, is looked for only where the plasmon lies under 5 eV.", "The absorption of a small sphere of it in water has no strong, clear peak between 0.5 and 5 eV, but rises to 65 μm² per μm³ by 5 eV. The sphere's plasmon needs ε₁ near −3.5 and a small ε₂.", "From 0.3 eV, the lowest energy that is looked at, to 0.52 eV, ε₁ is negative for one polarisation and positive for another, and that is the widest of several such stretches. But to count as hyperbolic it has to be larger in size than ε₂ in both, and no such range is 0.05 eV wide. Within that stretch it comes nearest at 0.45 eV, where ε is −12 + 21i across c and 19 + 35i along c."]}, "run_times": {"this_property": ["r²SCAN single point with independent-particle optics (16 atoms, 256 k-points, 128-point k-mesh for the optics, 279 bands, k·p interpolation between the k-points): 3.8 min on 4 vCPUs (AMD EPYC)."]}}